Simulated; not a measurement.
{"formula": "GdTc4Ge2", "space_group": "Cmmm", "property": "electric field gradients and quadrupole couplings", "method": {"name": "r²SCAN", "program": "dft", "known_error": "In our tests on 74 crystals, none a known magnet or with a U, 83 quadrupole couplings lay typically 10% from the measured ones, but small ones can be far off, and in four salts with nearly degenerate d orbitals Fe's Mössbauer splittings were mostly 1.6 to 3 times too large."}, "notes": ["The gradients are for atoms at rest. Vzz is the tensor's principal value of largest size. A coupling is the size of eQVzz/h, for the isotope's tabulated quadrupole moment Q (Stone, IAEA, INDC(NDS)-0833, 2021). A site's number counts its element's sites in the structure's order.", "Spin–orbit coupling is left out, which can move the gradients at and beside Gd. In our tests it moved some heavy elements' by next to nothing, and Bi's in Bi₂Se₃ by over half.", "The gradient at Gd is less sure than the known error says: in our tests on three metals, Gd's was 0.4 to 1.6 times the measured one.", "The gradients are those of the magnetic state, whose order, uneven filling of the orbitals or slight distortion can give a site a gradient or an asymmetry that the structure's symmetry forbids. Where it makes a site's atoms differ, the largest is given. An NQR line leaves out the hyperfine field of that order, which would split it.", "The remaining notes are on the crystal's structure and ground state.", "r²SCAN can choose the wrong magnetic order in a metal."], "caution": "The crystal's structure or ground state is in some doubt; see the notes after the results.", "values": {"sites": {"Gd": {"Vzz_1e21_V_per_m2": -8.45, "asymmetry": 0.15, "Vzz_axis": "along b", "isotope": "155Gd", "quadrupole_coupling_size_MHz": 260, "highest_NQR_line_MHz": 130}, "Tc1": {"Vzz_1e21_V_per_m2": -3.01, "asymmetry": 0.73, "isotope": "99Tc", "quadrupole_coupling_size_MHz": 9.39, "highest_NQR_line_MHz": 1.5}, "Tc2": {"Vzz_1e21_V_per_m2": -3.79, "asymmetry": 0.59, "isotope": "99Tc", "quadrupole_coupling_size_MHz": 11.8, "highest_NQR_line_MHz": 1.91}, "Ge": {"Vzz_1e21_V_per_m2": 5.13, "asymmetry": 0.0, "isotope": "73Ge", "quadrupole_coupling_size_MHz": 24.3, "highest_NQR_line_MHz": 4.06}}}, "structure": {"cell": {"a": 4.129, "b": 14.201, "c": 4.101}, "sites": [["Gd", "2a", 0, 0, 0], ["Tc", "4i", 0, 0.301, 0], ["Tc", "4j", 0, 0.1958, 0.5], ["Ge", "4j", 0, 0.412, 0.5]], "relaxed_in": "r²SCAN", "starting_structure": "a guess, made by putting other elements into another crystal's structure, and relaxing or resizing it with learned potentials"}, "ground_state": {"method": "r²SCAN", "program": "dft", "energy_above_hull_meV_per_atom": 0, "magnetic_order": "antiferromagnetic", "kind_of_order_is_decided_in_this_method": false}, "notes_on_the_results": {"notes": ["At Tc1, Tc2 and Ge, a coarser mesh of k-points may change the gradient by up to a quarter, or by 0.04 × 10²¹ V/m² where it is small.", "The remaining notes are on the crystal's structure and ground state.", "The magnetic order is undecided, since the lowest states are too close to rank with confidence."]}, "run_times": {"this_property": ["r²SCAN single point with electric field gradients, 2 runs (14 atoms, spin-polarised): 36 s (400 k-points) and 1.8 min (864 k-points) on 16 vCPUs (Intel Xeon)."]}}